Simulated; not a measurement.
{"formula": "Y8Ag2Zn", "space_group": "C2/m", "property": "plasma frequency and Fermi velocity", "method": {"name": "r²SCAN", "program": "The DFT code and BoltzTraP2 26.3.1", "known_error": "In our tests on 28 metals, its plasma frequencies missed the measured ones by 13% in the median and were mostly too high, most of all in the magnets Fe and FeSn, at 1.7 and 2.6 times the measured."}, "notes": ["BoltzTraP2 interpolated the bands from 1403 irreducible k-points. The sums over the Fermi surface are at 300 K, without spin–orbit coupling. The plasma frequency is Drude's, unscreened. All electrons are taken to have one mean free path λ, which isn't calculated. Correlations that make electrons heavier are left out.", "These are the figures of the magnetic order that is given, and can change much with that order."], "caution": "The crystal's structure or ground state is in some doubt; see the notes after the results.", "values": {"plasma_frequency_eV": 1.7, "rms_fermi_velocity_1e5_m_per_s": 2.09, "resistivity_times_mean_free_path_1e-16_ohm_m2": 37.1, "lowest_plasma_frequency_eV": 1.6, "highest_plasma_frequency_eV": 1.83, "resistivity_times_mean_free_path_along_best_axis_1e-16_ohm_m2": 32.9, "resistivity_times_mean_free_path_along_worst_axis_1e-16_ohm_m2": 42.4, "spin_polarisation_of_current_percent": 4}, "structure": {"cell": {"a": 17.827, "b": 5.231, "c": 6.903, "beta": 107.31}, "sites": [["Y", "4i", 0.092, 0, 0.4534], ["Y", "4i", 0.1673, 0, 0.9776], ["Y", "4i", 0.3026, 0, 0.6851], ["Y", "4i", 0.4702, 0, 0.2144], ["Ag", "4i", 0.317, 0, 0.2809], ["Zn", "2a", 0, 0, 0]], "relaxed_in": "r²SCAN", "starting_structure": "a calculated one from the Alexandria database"}, "ground_state": {"method": "r²SCAN", "program": "dft", "energy_above_hull_meV_per_atom": 27, "magnetic_order": "ferromagnetic", "kind_of_order_is_decided_in_this_method": false}, "notes_on_the_results": {"notes": ["The plasma frequency is 1.83 eV along c, 1.67 along b and 1.60 normal to the bc plane, with a root mean square of 1.70.", "The resistivity times λ is 32.9 × 10⁻¹⁶ Ω m² at 3° from c, 37.2 along b and 42.4 at 3° from the normal to the bc plane, with a harmonic mean of 37.1.", "The mean plasma frequency is 1.23 eV for the majority spin and 1.18 eV for the minority spin, which add in squares. In these sums the two spins have 0.38 and 0.32 states per eV and atom, with root-mean-square velocities of 2.04 and 2.15 × 10⁵ m/s. With one relaxation time, the current's spin polarisation is 4%, in favour of the majority spin.", "The remaining notes are on the crystal's structure and ground state.", "The magnetic order is undecided, since a rougher run with opposed spins, which are slight within the atomic spheres, ended near or below parallel spins and wasn't followed up. DFT often gives a metal weak moments that the real one lacks, so this one's may not be real."]}, "run_times": {"this_property": ["r²SCAN single point with band energies, 8 runs (11 atoms, 315 k-points, spin-polarised): from 45 s (bands at 702 k-points) to 2.8 min (bands at 524 k-points) on 16 vCPUs, summing to 13 min.", "BoltzTraP2, band interpolation and Boltzmann transport, 4 runs (11 atoms, 16 bands): from 4 s (70 irreducible k-points) to 14 s (1,403 irreducible k-points) on 4 vCPUs (AMD EPYC), summing to 26 s.", "Together these used 3.5 vCPU-hours."]}}